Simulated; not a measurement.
{"formula": "BaZnSnS4", "space_group": "Fdd2", "property": "point defect", "of": {"defect": "Ni on Sn's site", "site": ["Sn", "16b", 0.0701, 0.375, 0.2917]}, "method": {"name": "r²SCAN+rVV10 supercell at one k-point, searched from several starting structures in PBEsol, corrected for its size, and set against HSE06's band edges", "program": "VASP 6.6.1, with our DFT code for the band edges and the permittivity, and pydefect 0.10.1 for the correction", "known_error": "Twenty-nine levels of Ti to Cu, nearly all in tetrahedral semiconductors, were 0.2 eV from measured ones on average, but both in gaps of over 3.5 eV were 0.8 too high; formation energies were 0.5 eV off for Schottky and Frenkel pairs, nearly all in halides, and a like calculation of neutral oxygen vacancies was 0.8 eV off."}, "notes": ["Charges from +4 to −4 were calculated, in a supercell of 56 atoms whose images lie 12.4 Å apart. There, at one mean-value k-point, away from Γ, VASP relaxed 54 defect structures with PBEsol, and then, with r²SCAN+rVV10, the best at each charge that the defect held. A relaxation stops, often at its first step in the second functional, once it is predicted to gain under 4 meV more in the first or 8 meV in the second, and that gain is counted. One that runs out of steps may have up to 50 meV left. The size correction (after Kumagai and Oba) uses a static permittivity of 7.5 to 9.1 by axis. Of two sites it is on the one that is lowest at a charge of −2, by 0.02 eV in PBEsol. Its other charges were started only there, and on another site its levels may differ.", "The remaining notes are on the crystal's structure and ground state.", "The gap in r²SCAN+rVV10 is typically 20 to 30% too narrow, by our tests."], "caution": "Some of these results are doubtful; see the notes after them.", "values": {"host_band_gap_eV": 3.42, "stable_charges": [2, 1, 0, -1, -2], "further_charges_may_be_stable": true, "transition_levels": [{"charges": "+2/+1", "above_valence_band_eV": 0.12, "below_conduction_band_eV": 3.3}, {"charges": "+1/0", "above_valence_band_eV": 0.51, "below_conduction_band_eV": 2.9}, {"charges": "0/-1", "above_valence_band_eV": 1.22, "below_conduction_band_eV": 2.2}, {"charges": "-1/-2", "above_valence_band_eV": 2.42, "below_conduction_band_eV": 1.0}], "formation_energy_with_fermi_level_at_valence_band_top_eV": {"+3": 1.82, "+2": 1.46, "+1": 1.58, "0": 2.09, "-1": 3.31, "-2": 5.72}, "formation_energy_with_fermi_level_in_mid_gap_eV": 1.6, "growth_for_these_energies": {"favours_the_defect": "most", "chemical_potentials_from_elements_at_0_K_eV": {"Ni": -1.03, "Sn": -1.43}, "in_equilibrium_with": ["the phases into which the crystal would decompose, in its place", "solid BaSnS₃ from the Materials Project", "solid NiS₂ from the Materials Project", "solid Ba₂SnS₄ from the Materials Project"]}, "unpaired_electrons": {"+2": 4, "+1": 1, "0": null, "-1": 3, "-2": 2}, "capture_of_a_carrier": {"charge_before": 0, "captures": "electron", "zero_phonon_line_eV": 2.2, "relaxation_energy_eV": 0.56, "mean_phonon_energy_meV": 34, "huang_rhys_factor": 16.8, "classical_barrier_to_nonradiative_capture_eV": 1.19, "emission_peak_if_radiative_eV": 1.64, "emission_width_at_300_K_eV": 0.43}}, "structure": {"cell": {"a": 21.391, "b": 21.868, "c": 12.689}, "sites": [["Ba", "8a", 0, 0, 0.0034], ["Ba", "8a", 0, 0, 0.5], ["Ba", "16b", 0.001, 0.2482, 0.0019], ["Zn", "16b", 0.0723, 0.1253, 0.2143], ["Zn", "16b", 0.1115, 0.1246, 0.7501], ["Sn", "16b", 0.0701, 0.375, 0.2917], ["Sn", "16b", 0.1132, 0.3757, 0.752], ["S", "16b", 0.0277, 0.3759, 0.6327], ["S", "16b", 0.0327, 0.124, 0.8718], ["S", "16b", 0.0457, 0.1261, 0.3886], ["S", "16b", 0.0482, 0.3742, 0.1083], ["S", "16b", 0.1248, 0.4573, 0.3776], ["S", "16b", 0.1263, 0.4569, 0.8791], ["S", "16b", 0.125, 0.0431, 0.1294], ["S", "16b", 0.1245, 0.0432, 0.6266]], "relaxed_in": "r²SCAN+rVV10", "starting_structure": "a measured one from the Crystallography Open Database"}, "ground_state": {"method": "r²SCAN+rVV10", "program": "our DFT code", "energy_above_hull_meV_per_atom": 10, "magnetic_order": "none"}, "notes_on_the_results": {"notes": ["Aligned by the mean electrostatic potential, HSE06's valence-band top lies 0.41 eV below r²SCAN+rVV10's, and its conduction-band bottom 0.24 eV above r²SCAN+rVV10's, whose gap is 2.76 eV with the supercell's settings. These values leave out spin–orbit coupling, which narrows the ground state's gap by 0.02 eV. Unless it is said below, a deep level stays put while those edges move, so its depth changes by that edge's shift.", "At a charge of −2, with two unpaired electrons and 82% of the atoms' spin on one Ni, it has 4 S at 2.26 to 2.31 Å, where Sn had 4 S at 2.37 to 2.42 Å. At a charge of −3, with three unpaired electrons and 59% of the atoms' spin on one Ni, it has 4 S at 2.26 to 2.32 Å, where Sn had 4 S at 2.37 to 2.42 Å. At a charge of −1, with three unpaired electrons and 64% of the atoms' spin on one Ni, it has 4 S at 2.21 to 2.24 Å, where Sn had 4 S at 2.37 to 2.42 Å. At a charge of 0, with two unpaired electrons and 67% of the atoms' spin on one Ni, it has 4 S at 2.15 to 2.20 Å, where Sn had 4 S at 2.37 to 2.42 Å. At a charge of +1, with one unpaired electron and 60% of the atoms' spin on one Ni, it has 4 S at 2.12 Å, where Sn had 4 S at 2.37 to 2.42 Å.", "At a charge of −4 it or the atoms near it can rearrange, but the best such structure that was found misses being stable by 0.13 eV where it comes nearest: it has 4 S at 2.21 to 2.31 Å, where Sn had 4 S at 2.37 to 2.42 Å (of which 1 S is now 3.90 Å away), and lies 1.2 Å off the site, and 2 S atoms have moved 0.9 to 1.1 Å towards the defect's site.", "These energies put the crystal 10 meV per atom above its competing phases of other formulas, which is within the functional's error, so it is taken as level with them, which narrows the chemical potentials' range or fixes them.", "At a charge of 0 the defect can capture an electron from the conduction-band bottom, which frees 2.20 eV. The atoms then move, by 2.8 amu^½ Å in mass-weighted distance, and give 0.56 eV to phonons, so the emission peaks at 1.64 eV. Of that relaxation, 0.16 eV is the correction for the cell's size, mostly for the ions' polarisation beyond it. The motion and its forces are only those within the cell. By the forces that set off that motion, the phonons' mean energy is 34 meV, and so the Huang–Rhys factor is 17. That makes the band 0.32 eV wide at half its height in the cold, and 0.43 eV at 300 K. The two states' parabolas cross 1.2 eV up, which is the classical barrier to capture without light. Any error in HSE06's gap passes into these energies. Stiff modes rule the phonons' mean energy, so the Huang–Rhys factor is a lower bound. This isn't the light of a transition within Ni's own d or f shells, which wasn't calculated. The electron is taken from its band's edge, though by this method it first traps itself in this crystal, by 0.52 eV, which would lower the zero-phonon line by as much. In our tests in GaN, this method's emission peaks were 0.15 to 0.9 eV too low.", "Where Ni has a partly filled d or f shell, its levels are less sure, since r²SCAN misplaces such a shell. The spin isn't settled, since with no unpaired electrons the charge of 0 lies only about 0.07 eV higher than with two. That near the valence-band top, and at so high a charge, (+2/+1) may not lie in the gap at all, given the error of the correction for the cell's size.", "At a charge of −3, but for the move of the conduction-band bottom to HSE06's, electrons are bound hardly more deeply than in the perfect crystal, if at all, and may lie on the host. So that charge isn't counted. Whether a charge more negative than −2 is stable isn't known, since that turns on an energy that this method can't give.", "These numbers aren't settled, and are only for information. With the Fermi level at the valence-band top, the formation energy came out at 8.98 eV at a charge of −3 and 12.53 eV at −4. Counted from the valence-band top, the runs put the level (−2/−3) at 3.26 eV.", "With the Fermi level less than 0.55 eV below the conduction-band bottom its energy is below zero, so it would form until it had pushed the Fermi level back.", "At a charge of +3, where it isn't stable, the last carriers may be the band's own, which only so small a cell holds near the defect. The level (+2/+1) lies inside r²SCAN's own valence band, and would leave the gap if it moved with that edge to HSE06's. By this method, the last hole at a charge of +2 is bound hardly more deeply, if at all, than one that traps itself in the perfect crystal, which gains 0.15 eV with its self-interaction avoided. So it may belong or pass to the host, and that charge may not be stable. Its structure at a charge of +2 isn't described here, and may differ by bonds that are broken or made. Only the nearest neighbours are listed, so longer bonds may be left out. HSE06 often makes so wide a gap too narrow, by a few tenths of an eV or, in the widest, by over 2 eV, so levels may lie further from one edge or both than is given, and one just inside the true gap may be missed. The edges' error also passes into the formation energies of charged states, and of those with a shallow or localised carrier."]}, "run_times": {"this_property": ["Our DFT code, r²SCAN single point, 2 runs (56 atoms): 15 s (2×2×2 k-mesh) and 43 s (3×3×3 k-mesh) on 16 vCPUs (AMD EPYC).", "Our DFT code, r²SCAN single point with band energies, 2 runs (56 atoms, 2×2×2 k-mesh): 27 s (bands at 4 k-points) and 60 s (bands at 35 k-points) on 16 vCPUs (AMD EPYC).", "Our DFT code, HSE06 single point with band energies (56 atoms, 4 k-points, bands at 1 k-point): 11 min on 32 vCPUs (Intel Xeon).", "Our DFT code, r²SCAN single point with band energies (56 atoms, 3×3×3 k-mesh, bands at 4 k-points): 83 s on 16 vCPUs (Intel Xeon).", "Our DFT code, r²SCAN DFPT Γ-point phonons, permittivity and Born charges with their ground state (56 atoms, 16 k-points, further k-points of its own for the field's response): 20 min on 16 vCPUs (Intel Xeon).", "pydefect, finite-size charge corrections, 74 runs: 2 to 4 s each on 4 vCPUs (AMD EPYC), summing to 3.1 min.", "Its runs, timed or not, include those on the perfect crystal, and any on an element, but not those behind its hull of competing phases."]}}